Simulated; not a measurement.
{"formula": "MgRuRhSb", "space_group": "F-43m", "property": "Mössbauer parameters", "of": {"nucleus": "121Sb"}, "method": {"name": "r²SCAN", "program": "dft", "known_error": "In our tests its isomer shifts missed 16 measured ones by 0.5 mm/s on average, and its quadrupole couplings missed 83 measured ones of various elements, three of them Sb's, by 10% in the median."}, "notes": ["The parameters are for atoms at rest. Velocities are for the γ ray of 37.13 keV.", "The isomer shift is against InSb, from the density at the nucleus by a straight line that is fitted to the measured shifts of 16 sites. In our tests that line put InSb itself at +0.47 mm/s, and not at zero. How well it ranks similar crystals hasn't been tested.", "The values leave out spin–orbit coupling."], "values": {"sites": {"Sb": {"isomer_shift_mm_per_s": 3.86, "quadrupole_coupling_mm_per_s": 0}}}, "structure": {"cell": {"a": 6.267}, "sites": [["Mg", "4a", 0, 0, 0], ["Ru", "4c", 0.25, 0.25, 0.25], ["Rh", "4d", 0.75, 0.75, 0.75], ["Sb", "4b", 0.5, 0.5, 0.5]], "relaxed_in": "r²SCAN", "starting_structure": "a calculated one from the Alexandria database"}, "ground_state": {"method": "r²SCAN", "program": "dft", "energy_above_hull_meV_per_atom": 59, "magnetic_order": "none"}, "notes_on_the_results": {"notes": ["By Löwdin's projections, Sb's valence shell holds 1.47 s and 3.50 p electrons. These counts move charge from anions to cations, so they compare only between sites with like neighbours, and to about 0.03 electron. In a few test crystals an s electron was worth about −19 mm/s of shift, and a p electron +1."]}, "run_times": {"this_property": ["r²SCAN single point with electric field gradients, 2 runs (4 atoms): 17 s (19×19×19 k-mesh) and 32 s (25×25×25 k-mesh) on 4 vCPUs (AMD EPYC).", "r²SCAN single point (4 atoms, 15×15×15 k-mesh): 14 s on 4 vCPUs (AMD EPYC).", "Together these used 4.2 vCPU-minutes."]}}